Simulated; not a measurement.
{"title": "Electromigration: the electrons' wind on Al as it jumps into a vacancy of Pt2Al3", "method": "Plane-wave PAW DFT, at 570 eV with a Fermi–Dirac smearing of 0.1 eV and no spin–orbit coupling, in a cell of 90 sites at the cold lattice. r²SCAN relaxed this named jump's ends, from shaken starts, and its path, by a nudged elastic band of five images that also tried three routes to the side, and searched its start and top for lower electronic states. Other routes through the crystal weren't searched here. On a spline through that band, and with no further relaxation, 11 images gave self-consistent Hamiltonians on 4×4×4 k-points, which the program projected on s, p and d orbitals on 2×2×2. The highest energy is that of a parabola through the top three. The wind is from our own script, and not from that program. It sets each Hamiltonian into the infinite crystal, solves for the scattered waves at the Fermi level (broadened by 0.06 eV) to all orders, fills them as a current would with one relaxation time for all, and sums their work on the atom and its yielding neighbours. Between images it interpolates the Hamiltonians by a cubic, and takes more points of that wherever the force peaks. PBEsol, RPBE and LAK take the same path, scaled to each one's own volume of the crystal, and start from the same spin state. This is a jump in the bulk, whereas atoms in a thin line mostly move along its boundaries and faces. LAK's energies aren't given.", "our tests": "From cells of 64 sites to ones of 108 or 125, r²SCAN's K changed by 1 to 11% for the own atoms of Al, Cu and Mo, by 9 µΩ·cm (over half of a value near zero) for Rh's, and by 40% for Ni in NiAl. From about 100 sites to twice as many, it changed by 7% for that jump and by 4% for one of Al in CuAl2. Twice as many images changed it by 2% or less for Mn in Cu and Nb in Al3Nb, by 3 and 12 µΩ·cm (17% and nearly all, of values near zero) for Ir in IrAl and Rh in RhSi, and by 6 to 48% for Co in Cu, Rh, Ir, W and Co2Si, whose electronic state seems to switch on the way. A band of 11 images changed it by at most 5% in five crooked jumps, and twice the broadening raised Mo's by 11%. On unrelaxed jumps in PBEsol, a rough second route through the program's own linear response gave the force at the top within about 15% in Cu and Al and 35% in Mo. The single relaxation time is untested, and matters most where electrons and holes nearly cancel.", "lab check": "This method missed its lab check. Against 14 firmly measured effective charges times resistivities, nearly all in noble or simple metals, the main method had the wrong sign in 1 (sodium, whose cold cell distorted), and erred by a factor of 1.7 on average, with a wrong sign counted as tenfold. Against 14 less certain ones it had the wrong sign in 4, and the factor was 3.3. In transition metals its sign was wrong in 3 of 4. Most measurements include the direct force, and laboratories differ severalfold. We found none for Ru, Mo, Rh, Ir, W or a compound.", "host": {"formula": "Pt2Al3", "structure": "space group P-3m1", "space group": "P-3m1 (164)", "a, b and c in r²SCAN, Å": [4.211, 4.211, 5.194]}, "jump": {"sites": "from the Al site 1a to the Al site 2d", "length, Å": 3.04, "in units of a, b and c": [0.33, 0.67, -0.35], "its path, in r²SCAN": "With its copies this jump leads only within layers. By itself it then carries matter only that way, so K along the jump needn't be that of the drift. The path bends 0.6 Å off the straight line."}, "result": {"about": "K is the current's work over the whole jump, divided by the jump's length, the charge e and the current density. It's negative where the atom is pushed along the electrons' flow, towards the anode, and K over the metal's resistivity is the wind's part of this jump's effective charge Z*. The field's direct force isn't in it. An element's measured Z* combines all the jumps that carry it through the crystal, and a solute's also has the flow of vacancies around it.", "the wind's coefficient K, in µΩ·cm, for a current along the jump": {"r²SCAN": -46, "PBEsol": -41, "RPBE": -44, "LAK": -52}, "K with the Fermi level 0.05 eV lower and higher, in r²SCAN": [-46, -45], "direction": "As calculated, with the current along the jump, the wind pushes it along the electrons' flow in each method, and their range is 24% of their mean. K's real sign may be the opposite, since this method often had the wrong sign against the few, uncertain measurements in transition metals.", "K for other currents, over the jump's length in their direction, in r²SCAN": {"along c": -10, "across c": -67}, "the size of its mean force at 10 MA/cm², in r²SCAN, eV/µm": 0.046, "the highest energy over the start, with no current, eV": {"r²SCAN": 0.86, "PBEsol": 0.81, "RPBE": 0.75}, "rates": {"about": "The common logarithm of (kT/h) exp(−E/kT), per second, for this jump once the vacancy is there, with the highest energy as E. The prefactor is assumed, so it may be a power of ten or two off. In our tests, larger cells changed such barriers by up to 7%, or by up to about 2.5 powers of ten at 105 °C.", "105 °C": {"r²SCAN": 1.4, "PBEsol": 2.1, "RPBE": 2.9}, "400 °C": {"r²SCAN": 6.7, "PBEsol": 7.1, "RPBE": 7.5}}, "the highest energy over the end, for the jump back, eV": {"r²SCAN": 1.29, "PBEsol": 1.15, "RPBE": 1.12}}, "along the path, in r²SCAN": {"the atom's progress along the jump at each image, Å": [0.12, 0.37, 0.63, 0.93, 1.25, 1.57, 1.89, 2.2, 2.49, 2.75, 2.98], "energy at each image, eV": [0.0, 0.08, 0.29, 0.56, 0.8, 0.85, 0.64, 0.28, -0.05, -0.3, -0.43], "K in each stretch between images, µΩ·cm": [-23, -33, -38, -53, -80, -101, -85, -46, -9, 9], "its nearest atoms in r²SCAN, Å": {"at the start": ["2 Pt at 2.55", "1 Pt at 2.56", "1 Pt at 2.59", "2 Pt at 2.65", "1 Al at 2.99", "1 Al at 3.00"], "at the top": ["2 Pt at 2.37", "1 Pt at 2.72"]}, "the whole defect's resistivity, µΩ·cm per at.%": {"by our script, with Ziman's formula, along the jump": {"at the start": 11.9, "at the middle image": 17.2}}}, "series": ["The electrons' wind on the host atoms in conductors for wiring"], "structures, in r²SCAN": {"crystal": {"primitive vectors, Å": [[4.2111, 0.0, 0.0], [-2.1056, 3.6469, 0.0], [0.0, 0.0, 5.194]], "atoms, Å": ["Al 0 0 0", "Al 0 2.4313 3.3609", "Al 2.1056 1.2156 1.8331", "Pt 0 2.4313 0.8637", "Pt 2.1056 1.2156 4.3303"], "supercell, in primitive vectors": [[0, 3, 0], [-3, 0, 0], [1, 2, 2]]}, "the jump's two sites, Å": [[0.0, 0.0, 0.0], [0.0, 2.4313, -1.8331]], "the atom and its nearest at the start, from its first site": ["Al 0.001 0.057 -0.129", "Pt -2.176 1.175 -0.833", "Pt 2.179 1.174 -0.832", "Pt 0 2.432 0.839", "Pt -0.001 -2.422 -0.866", "Pt -2.093 -1.227 0.868", "Pt 2.095 -1.228 0.867", "Al -2.112 -1.196 -1.843", "Al 2.115 -1.195 -1.844", "Al 2.09 1.224 1.82", "Al -2.093 1.223 1.82", "Al -0.001 -2.428 1.83", "Al 1.959 1.3 -3.303", "Al -1.966 1.297 -3.306", "Al -0.002 -2.428 -3.362", "Al 2.057 3.619 -0.129", "Al -2.056 3.619 -0.129", "Al 0.002 2.433 3.335", "Al -4.214 -0.002 0.007", "Al 4.216 -0.002 0.013"], "the atom and its nearest at the top, from its first site": ["Al 0 0.805 -1.391", "Pt 2.266 1.195 -0.823", "Pt -2.268 1.195 -0.826", "Pt 0.001 2.408 0.813", "Al 2.103 1.269 -3.34", "Al -2.106 1.266 -3.342", "Al -2.154 -1.219 -1.829", "Al 2.156 -1.218 -1.827", "Pt -0.002 -2.292 -0.891", "Pt 0.001 2.366 -4.35", "Pt -2.118 -1.221 0.876", "Pt 2.119 -1.223 0.876", "Al -2.067 3.629 -0.093", "Al 2.068 3.631 -0.095", "Al -0.002 -2.398 -3.375", "Al -2.068 1.203 1.808", "Al 2.066 1.203 1.809", "Al 0 -0.023 -5.207", "Pt 2.122 -1.215 -4.337", "Pt -2.122 -1.216 -4.339", "Pt 0 4.955 -0.834"]}, "run_times": ["r²SCAN relaxation of the perfect crystal (5 atoms): 20 s on 8 vCPUs (Intel Xeon).", "r²SCAN relaxations and nudged elastic band in the DFT code (89 atoms): 3,220 s on 16 vCPUs (Intel Xeon).", "r²SCAN single points along a jump, with their models in local orbitals, in the DFT code (89 atoms): 5,825 s on 16 vCPUs (Intel Xeon Platinum 8488C).", "PBEsol stresses of the perfect crystal, for its volume, in the DFT code (5 atoms): 37 s on 8 vCPUs (AMD EPYC).", "PBEsol single points along a jump, with their models in local orbitals, in the DFT code (89 atoms): 2,967 s on 16 vCPUs (Intel Xeon 6975P-C).", "RPBE stresses of the perfect crystal, for its volume, in the DFT code (5 atoms): 38 s on 8 vCPUs (AMD EPYC).", "RPBE single points along a jump, with their models in local orbitals, in the DFT code (89 atoms): 2,925 s on 16 vCPUs (Intel Xeon 6975P-C).", "LAK stresses of the perfect crystal, for its volume, in the DFT code (5 atoms): 61 s on 8 vCPUs (AMD EPYC).", "LAK single points along a jump, with their models in local orbitals, in the DFT code (89 atoms): 3,404 s on 16 vCPUs (AMD EPYC).", "r²SCAN residual resistivity in the DFT code (89 atoms): 463 s on 16 vCPUs (AMD EPYC 9755)."]}